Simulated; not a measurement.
{"formula": "Rb2PoAt6", "space_group": "I4/m", "property": "electric field gradients and quadrupole couplings", "method": {"name": "r²SCAN+rVV10", "program": "dft", "known_error": "In our tests on 74 crystals, 83 quadrupole couplings of various elements lay typically 10% from the measured ones, and within 25% four times in five, though small ones can be far off."}, "notes": ["The gradients are for atoms at rest. Vzz is the tensor's principal value of largest size. A coupling is the size of eQVzz/h, for the isotope's tabulated quadrupole moment Q (Stone, IAEA, INDC(NDS)-0833, 2021). A site's number counts its element's sites in the structure's order.", "Spin–orbit coupling is left out, which can move the gradients at and beside Po and At. In our tests it moved some heavy elements' by next to nothing, and Bi's in Bi₂Se₃ by over half.", "We haven't compared a gradient at Po, At1 and At2 with measurement, so the known error doesn't cover it.", "The remaining notes are on the crystal's structure and ground state.", "Nearly all the compounds of At and Po from which the hull is built are copies of like elements' compounds, so a missing competing phase is likelier than usual.", "Spin–orbit coupling, left out unless a result names it, is strong in At. In our r²SCAN tests it raised four astatides' formation energies by 0.2 eV per At atom, lowered KAtF₄'s by as much, and narrowed the astatides' gaps by up to 0.9 eV.", "The ground state's two gaps alone don't show whether spin–orbit coupling has inverted the bands.", "Without spin–orbit coupling, the gap in r²SCAN+rVV10 of a compound of Pb, Bi or Po can be far wider than the real one, as it is in PbTe and Bi₂Te₃.", "With spin–orbit coupling a gap in r²SCAN+rVV10 is usually too narrow, unless the bands are inverted, so it needn't be nearer the real one than the gap without."], "structure": {"cell": {"a": 8.139, "c": 12.671}, "sites": [["Rb", "4d", 0, 0.5, 0.25], ["Po", "2a", 0, 0, 0], ["At", "4e", 0, 0, 0.2458], ["At", "8h", 0.2053, 0.3222, 0]], "relaxed_in": "r²SCAN+rVV10", "starting_structure": "a guess, made by putting other elements into another crystal's structure, with its cell estimated from like compounds, by learned potentials and a fit to DFT's volumes"}, "values": {"sites": {"Rb": {"Vzz_1e21_V_per_m2": -1.49, "asymmetry": 0.0, "Vzz_axis": "along c", "isotope": "87Rb", "quadrupole_coupling_size_MHz": 4.8, "highest_NQR_line_MHz": 2.4}, "Po": {"Vzz_1e21_V_per_m2": 10.4, "asymmetry": 0.0}, "At1": {"Vzz_1e21_V_per_m2": 119, "asymmetry": 0.0}, "At2": {"Vzz_1e21_V_per_m2": 122, "asymmetry": 0.04}}}, "ground_state": {"method": "r²SCAN+rVV10", "program": "dft", "energy_above_hull_meV_per_atom": 0, "magnetic_order": "none"}, "run_times": {"this_property": ["r²SCAN+rVV10 single point with electric field gradients (9 atoms, 5×5×5 k-mesh): 41 s on 4 vCPUs (Intel Xeon)."]}}